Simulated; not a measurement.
{"step": "OH* → H* + O*", "face": "NbSi₂(10-12)", "about": "Part of a network of reactions for the thermal atomic layer deposition of NbSi2 on itself. The slab was cut from the crystal at rev-vdW-DF2's lattice (a = 4.810, c = 6.607 Å), and is 7.6 Å thick, with its lowest 52% of atoms held and Si outermost. In rev-vdW-DF2 it had the lowest surface energy, by only 1 to 3%, of 24 endings of 6 low-index faces that aren't polar, each in its smallest cell, at chemical potentials midway between those of the film's equilibria with its two neighbouring solids. In rev-vdW-DF2's tests of this slab with Cl, CO and an adatom, a finer k-mesh than the energies' moved an energy of adsorption by up to 0.006 eV (0.5%), a wider cell (where the site was the same) by 0.01 eV (1.0%), and more held layers by 0.03 eV (2.5%), where the percentages are of those energies' mean size.", "method": "Plane-wave PAW DFT in our DFT code. rev-vdW-DF2 made the structures and vibrations, from starts that learned potentials proposed, and r²SCAN+rVV10, optB88-vdW and RPBE are single points on those structures. optB88-vdW is close kin to rev-vdW-DF2, so their agreement shows little, and RPBE has no dispersion, so it binds large fragments too weakly. A star marks what is adsorbed. Each fragment is alone in its cell on a clean face, where a film that grows is crowded and rough. Energies are electronic, with no zero-point energy unless they say so. The slab is Nb27Si60, with its lowest 45 atoms held, in a cell of 1.53 nm² by 22.5 Å, with a dipole correction. Its k-mesh is 2×2 shifted for structures and 3×3 shifted for energies, which are extrapolated from a Gaussian smearing of 0.2 eV. Each energy had a search for lower electronic states. rev-vdW-DF2's also tested for a magnet, and the other methods have spin only where it found one. Wavenumbers are with the slab held still, so by the reduced mass the stretch of a bond to one of its atoms is too low, by up to about half where that atom is much the lighter. Reactants and products are each at their lowest found, and apart, from runs that aren't among those timed here. Atoms count as bonded within 1.22 times the sum of their covalent radii plus 0.1 Å, and hollows of different stacking aren't told apart.", "search": "The learned potential PET-MAD began 18 scans and 40 guesses with the bonds half made, and refined the lowest, which it also tried at 24 other places. Another learned potential climbed from 32 copies of the lowest tops. DFT tried 3 of the lowest paths, and a lower one may exist. Moves between sites and conformers are taken to be faster than the step. One calculator jumped between all these structures, which is the likely cause of any warning on its trajectory's energy.", "known_errors": ["Against 15 barriers of small molecules on Ru, Rh, Ir and NiAl, derived from measurements (three are those of functionals that match molecular beams, one of them RPBE), the mean absolute error was 0.41 eV (46% of the mean size) in rev-vdW-DF2, 0.50 (55%) in r²SCAN+rVV10, 0.35 (39%) in optB88-vdW and 0.16 (18%) in RPBE. On average rev-vdW-DF2 put the 7 from the gas 0.56 eV (77%) too low, the 5 splittings on the surface 0.29 eV (31%) too low and the 3 recombinations 0.28 eV (22%) too high. In rev-vdW-DF2, 29 differences between them of over 0.2 eV (0.87 on average) were 58% off, and 86% had the right sign. So rev-vdW-DF2 missed our pass mark (0.2 eV and 25%, with differences under 50% off and 85% right in sign). RPBE met it. Trends between faces are barely tested. No measured case had a halogen, a precursor or a large ligand, or was on Mo or a silicide.", "A random 162 steps were searched again on PET-MAD alone, about three times as hard and from another seed. In rev-vdW-DF2 its top was over 0.1 eV lower (about 14% of a typical barrier) in 24, and that much higher in 11. Only 10 of the lower ones were converged saddles that lead to the products, and those were at most 0.5 eV lower.", "As a test of the program alone, VASP made r²SCAN+rVV10 single points on the same structures for 1099 steps of smaller fragments without spin. Its barriers differed from our DFT code's by a mean 0.004 eV (0.6% of their mean size), and by at most 0.03."], "outcome": "The top is a saddle that was converged on DFT's forces, with a negative curvature along its mode. DFT relaxations from its two sides gave the structures before and after it. Those could stop at 0.05 eV/Å, so either may be a shelf and no true minimum.", "top_above_the_reactants_eV": {"rev-vdW-DF2": 0.89, "r²SCAN+rVV10": 1.03, "optB88-vdW": 0.9, "RPBE": 0.97, "range": "0.14 eV, 15% of their mean size (0.14 eV without RPBE)"}, "reaction_energy_eV": {"rev-vdW-DF2": -0.65, "r²SCAN+rVV10": -0.63, "optB88-vdW": -0.75, "RPBE": -0.47, "range": "0.28 eV, 45% of their mean size (0.12 eV without RPBE)", "signs": "agree"}, "rates": {"about": "By transition-state theory, at kT/h over the highest in free energy of the top and the two sides, with no tunnelling, diffusion or count of equivalent paths. Where two fragments meet, a constant is per site, and is to be multiplied by both coverages. The adsorbate's atoms vibrate harmonically on a rigid slab, with imaginary modes and those under 50 cm⁻¹ raised to that, which understates the entropy of what is loosely bound.", "°C": [200, 300, 400], "forward": {"rev-vdW-DF2_zero_point_change_to_the_top_eV": -0.2, "rev-vdW-DF2_prefactor_over_the_top_at_300_°C_per_s": "6.4e+12", "log10_rate_constant_per_s": {"rev-vdW-DF2": [5.3, 6.7, 7.6], "r²SCAN+rVV10": [3.9, 5.5, 6.6], "optB88-vdW": [5.2, 6.6, 7.5], "RPBE": [4.5, 6.0, 7.1], "range": [1.4, 1.2, 1.0], "range_without_RPBE": [1.4, 1.2, 1.0]}}, "backward": {"rev-vdW-DF2_zero_point_change_to_the_top_eV": -0.09, "rev-vdW-DF2_prefactor_over_the_top_at_300_°C_per_s": "1.2e+13", "log10_rate_constant_per_s": {"rev-vdW-DF2": [-2.5, 0.3, 2.2], "r²SCAN+rVV10": [-3.7, -0.7, 1.4], "optB88-vdW": [-3.7, -0.7, 1.4], "RPBE": [-1.4, 1.2, 3.0], "range": [2.3, 1.9, 1.6], "range_without_RPBE": [1.2, 1.0, 0.8]}}}, "in_rev-vdW-DF2": {"apart": {"OH*": "O to 1 Nb and 1 Si", "H*": "H to 1 Nb and 1 Si", "O*": "O to 2 Nb and 1 Si"}, "along_the_path": {"before": {"eV_against_the_top_on_the_structures_mesh": -0.79, "parting_O1–H2_Å": 0.98, "bonded": "O to 1 Nb and 1 Si"}, "top": {"eV_against_the_top_on_the_structures_mesh": 0.0, "parting_O1–H2_Å": 1.42, "bonded": "O to 1 Nb and 1 Si"}, "after": {"eV_against_the_top_on_the_structures_mesh": -0.84, "parting_O1–H2_Å": 2.98, "bonded": "O to 1 Nb and 1 Si; H to 1 Nb and 1 Si"}}, "at_the_top": {"bonds_to_the_slab_Å": {"O1–Si(s)": [1.7], "O1–Nb(s)": [2.19]}, "bader_charge_e": -1.27, "bader_charges_e": {"O1": -1.34, "H2": 0.07}, "work_function_eV": {"clean": 4.98, "with_it": 5.01}, "d_band_centre_of_the_bonded_atoms_when_clean_eV": 0.61, "largest_move_of_a_slab_atom_Å": 0.14, "wavenumbers_cm-1": "1372i 280 340 498 608 985", "structure_Å": "O1 0.00 0.00 0.50; H2 -1.27 0.46 0.06; Nb(s) 0.07 -1.47 -1.12; Si(s) 0.98 1.07 -0.38"}}, "notes_on_the_results": {"doubts": ["O* moves an atom of the slab by 0.78 Å, so it doesn't simply lie on the face as that was cut."]}, "run_times": ["a search for a fragment's poses with the learned potential PET-MAD (89 atoms): 120 s on 16 vCPUs (AMD EPYC).", "a search for a step's saddles with the learned potential PET-MAD (89 atoms): 618 s on 16 vCPUs (AMD EPYC).", "rev-vdW-DF2 search for a saddle and its ends in our DFT code, with the learned potential PET-MAD choosing the steps (89 atoms): 1,053 s on 16 vCPUs (Intel Xeon).", "rev-vdW-DF2 relaxation of a slab in our DFT code (87 atoms): 33 s on 16 vCPUs (AMD EPYC).", "rev-vdW-DF2 single point on a slab in our DFT code, with a search for lower electronic states, 3 runs (87 to 89 atoms): 16 to 277 s each on 16 vCPUs (AMD EPYC, Intel Xeon).", "r²SCAN+rVV10 single point on a slab in our DFT code, with a search for lower electronic states, 2 runs (87 to 89 atoms): 126 to 255 s each on 16 vCPUs (AMD EPYC, Intel Xeon).", "optB88-vdW single point on a slab in our DFT code, with a search for lower electronic states, 2 runs (87 to 89 atoms): 36 to 72 s each on 16 vCPUs (AMD EPYC, Intel Xeon).", "RPBE single point on a slab in our DFT code, with a search for lower electronic states, 2 runs (87 to 89 atoms): 31 to 32 s each on 16 vCPUs (AMD EPYC).", "searches for saddles and their ends with a learned potential, and not DFT (89 atoms): 18 s on one shared H100.", "rev-vdW-DF2 force constants of an adsorbate by finite differences in our DFT code (89 atoms): 424 s on 16 vCPUs (Intel Xeon)."]}